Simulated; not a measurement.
{"formula": "SrCuP2O7", "space_group": "P2_1/c", "property": "vacancy", "of": {"defect": "P vacancy", "site": ["P", "4e", 0.331, 0.1928, 0.0115], "charge": 0}, "method": {"name": "r²SCAN supercell, relaxed in a fixed cell", "program": "dft", "known_error": "In 25 pure metals the vacancy's energy was 0.3 eV from the measured one on average and up to 1.1 eV off, and five vacancies other than O's in compounds with a gap were 0.2 to 1.1 eV too low; no alloy or metallic compound was checked, and of magnetic compounds only two oxides, whose O vacancies were 0.3 and 0.9 eV too high."}, "notes": ["It is in an antiferromagnetic supercell of 88 atoms that repeats every 9.8 Å.", "In the compound the chemical potential of P is at most its element's, and wherever it is lower, the vacancy costs less by as much.", "Only the neutral defect was calculated, though in a crystal with a gap a charged one may cost less.", "An element's sites are numbered in the order in which the structure lists them.", "The remaining notes are on the crystal's structure and ground state.", "r²SCAN can choose the wrong magnetic order, or give one to a crystal that really has none."], "caution": "Some of these results are doubtful; see the notes after them.", "structure": {"cell": {"a": 5.417, "b": 8.116, "c": 13.504, "beta": 112.93}, "sites": [["Sr", "4e", 0.006, 0.1534, 0.218], ["Cu", "4e", 0.3241, 0.6451, 0.6137], ["P", "4e", 0.331, 0.1928, 0.0115], ["P", "4e", 0.404, 0.0377, 0.6597], ["O", "4e", 0.119, 0.1736, 0.9], ["O", "4e", 0.1757, 0.0606, 0.6957], ["O", "4e", 0.2747, 0.0939, 0.0978], ["O", "4e", 0.3165, 0.1166, 0.5424], ["O", "4e", 0.3381, 0.6253, 0.7663], ["O", "4e", 0.3793, 0.6628, 0.4778], ["O", "4e", 0.4784, 0.6401, 0.1504]], "relaxed_in": "r²SCAN", "starting_structure": "a measured one from the Crystallography Open Database"}, "values": {"formation_energy_with_its_atom_put_in_its_element_eV": 11.53, "the_same_with_no_atom_moved_eV": 16.09, "element_as": "black P (space group Cmce; measured enthalpies usually start from red P or else from white P, which lies higher)", "change_of_net_moment_muB": 1.0}, "ground_state": {"method": "r²SCAN", "program": "dft", "energy_above_hull_meV_per_atom": 0, "magnetic_order": "antiferromagnetic"}, "notes_on_the_results": {"notes": ["Those differ slightly, which adds to the error of any difference between the runs, and can by itself fail a check.", "Of the sites that DFT relaxed, the cheapest is P1.", "Relaxing moves the nearest atoms: 4 O by between 1.09 Å inwards and 0.34 Å outwards. That counts only the distance from the site, and the whole move is up to 1.57 Å. The distances that shorten by 0.4 Å or more, to under 3.6 Å, are 2 O–O from 2.56 to 1.36 Å, 1 O–Sr from 5.05 to 3.55 Å, 1 Cu–O from 3.71 to 2.81 Å, 1 O–P from 3.99 to 3.20 Å, 1 O–P from 4.05 to 3.35 Å, 1 O–O from 3.06 to 2.64 Å and 2 more, which may include new bonds.", "The crystal's gap in r²SCAN is 1.73 eV, and the vacancy leaves 4.0 electrons in it, about 0.4 eV above the valence band, and 1.0 empty states in it, about 1.4 eV above the valence band. Further empty levels lie down to about 0.1 eV under the conduction band, and further filled levels lie up to about 0.2 eV above the valence band.", "A learned potential (PET-OMat) gave DFT its first guesses. It also pushed the atoms around this vacancy to look for other minima, and the lowest that it reached in that way led DFT to the form that counts. Such a search can miss a still lower one. 20 further starting structures for DFT had a new bond or two between the vacancy's anions, or one anion moved into the empty site. Those gave no clearly lower form. Also relaxed: P2 from a pushed guess, 0.27 eV higher (its largest move is O's 1.46 Å, its shortest new contact is O–O at 1.34 Å and its highest filled level lies about 0.4 eV above the valence band); P2 from a starting structure with bonded anions, 0.34 eV higher (its largest move is O's 1.32 Å, its shortest new contact is O–O at 1.31 Å and its highest filled level lies about 0.5 eV above the valence band); P2 from a starting structure with an anion in the empty site, 0.38 eV higher (its largest move is O's 1.37 Å, its shortest new contact is O–O at 1.32 Å and its highest filled level lies about 0.4 eV above the valence band); P1 from a starting structure with an anion in the empty site, 0.51 eV higher; P1 from a starting structure with bonded anions, 0.55 eV higher; P1 from its first guess, 0.60 eV higher; P2 from its first guess, 0.95 eV higher; P2 from a starting structure with bonded anions, 1.06 eV higher; P2 from a starting structure with bonded anions, 1.20 eV higher; P2 from the undistorted crystal, 1.42 eV higher; P1 from a starting structure with bonded anions, 1.49 eV higher; P1 from a starting structure with bonded anions, 1.62 eV higher; and 9 more.", "The remaining notes are on the crystal's structure and ground state.", "Without a U, the gap in r²SCAN of a compound with moments on an open d shell can be several times too narrow."]}, "run_times": {"this_property": ["The learned potential PET-OMat, relaxations of a supercell with a vacancy (87 atoms, 2 defect positions): 6.5 min on 16 vCPUs (AMD EPYC).", "r²SCAN relaxation in a fixed cell, 26 runs (8 k-points, spin-polarised): from 81 s (88 atoms, 6 steps) to 5.3 min (87 atoms, 27 steps) on 16 vCPUs (AMD EPYC), summing to 76 min.", "r²SCAN single point, 13 runs (spin-polarised): from 16 s (44 atoms, 16 k-points) to 2.2 min (87 atoms, 8 k-points) on 16 vCPUs, summing to 14 min.", "r²SCAN relaxation in a fixed cell (87 atoms, 8 k-points, spin-polarised, 13 steps): 26 min on 16 vCPUs (AMD EPYC).", "r²SCAN single point (87 atoms, 8 k-points, spin-polarised): 3.5 min on 16 vCPUs (AMD EPYC).", "Together these used 34 vCPU-hours.", "Its runs, timed or not, include those on the perfect crystal, but not any shared ones behind its element's energy."]}}